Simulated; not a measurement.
{"material": "Pm-3m PrMg(110) on Cmcm ScSi(010)", "family": "joints between two conductors", "design": {"substrate": "ScSi", "film": "PrMg", "fit": 1}, "method": "One abrupt interface between two stoichiometric slabs in vacuum, at 0 K, with the film strained to the substrate. Indices are on the axes of each space group's standard setting. Each crystal was relaxed beforehand in r²SCAN+rVV10 in VASP. The learned potential PET-MAD ranked its faces and endings, and with D3 chose the arrangement, and but for magnetic metals and some other magnets set the film's thinning and inner displacements and each slab's far face, which DFT holds as they are. r²SCAN+rVV10 in our DFT code (PAW, 480 eV, dipole correction) relaxed up to 6 Å on each side of the interface, and the same atoms of each slab alone, for up to three pairs of endings. The values are those of the pair with the highest work of separation less the cost of its two cuts, which is the potential's less what the bare slabs gain in DFT.", "check_against_measurements": {"summary": "The works were compared with published values for 30 pairs. The 6 pairs of solid elements, whose values rest on estimated surface energies, were 0.27 J/m² off (root mean square), but the 24 of a metal on a carbide, nitride or boride, mostly measured as liquid drops and then raised by 28% (the median by which the solid metals' calculated surface energies exceed their liquids' measured surface tensions), were 1.3 J/m² too high on average, and their differences hardly beat predicting none (1.15 against 1.26 J/m²). The work functions of 41 faces, nearly all of elements, were 0.31 eV off, and 0.11 eV too low on average. Works between other compounds, and the distance, are unchecked. About a fifth of the library was added after this comparison: most of its magnets, ordered alloys and semimetals, every crystal of over 24 atoms, and those with Pr, Nd or a noble gas.", "properties": {"work of separation": {"bar": "missed, with an error in a change of 1.18 J/m², against a bar of 0.45 and 1.44 for predicting no change", "least_change_taken_as_resolved": "1.45 J/m²"}, "contact potential": {"bar": "missed, with an error in a change of 0.41 eV, against a bar of 0.30 and 0.82 for predicting no change", "least_change_taken_as_resolved": "0.45 eV"}}}, "warnings": ["The 4f electrons of Pr are held in the core, as for a trivalent atom, by pslibrary's PAW files with an added f projector that was set by agreement with VASP.", "Nothing tests how far the two crystals would react in time, or whether this interface could be grown. Other faces, endings or oxygen contents can give very different values."], "substrate": {"formula": "ScSi", "space_group": "Cmcm", "lattice_lengths_A": [3.986, 9.885, 3.663], "face": "(010)", "cells_in_the_ending": 1, "outer_planes_before_relaxing": "Sc, Si at 0.6 Å, Si at 2.2 Å, Sc at 2.8 Å", "on_the_relaxed_bare_face": "each element's outermost atom lies at a depth of 0.0 Å for Sc and 0.4 Å for Si", "bare_work_function_eV": 2.65}, "film": {"formula": "PrMg", "space_group": "Pm-3m", "lattice_lengths_A": [3.909, 3.909, 3.909], "face": "(110)", "cells_in_the_ending": 1, "outer_planes_before_relaxing": "PrMg, PrMg at 2.8 Å", "on_the_relaxed_bare_face": "each element's outermost atom lies at a depth of 0.0 Å for Mg and 0.2 Å for Pr", "note": "The lattice lengths are the unstrained crystal's, and the bare levels the strained film's.", "bare_work_function_eV": 3.5}, "fit": "2 cells of PrMg(110) on 3 of ScSi(010), with [001] along [100], in 43.8 Å² and 56 atoms; the film is strained by +2.0% and −0.6% in the plane and −0.9% along its normal", "values": {"work_of_separation_J_per_m2": 1.64, "shortest_distance_across_A": 3.04, "contact_potential_eV": 0.85}, "standard_errors": {}, "definitions": {"work_of_separation_J_per_m2": "The energy to part the interface into two relaxed slabs, with the film still strained.", "shortest_distance_across_A": "The shortest distance between an atom of the substrate and one of the film.", "contact_potential_eV": "The film's work function less the substrate's, on the bare faces that join."}, "search": ["the learned potential PET-MAD, with D3's dispersion, relaxed 32 placings, and has a work of separation of 1.83 J/m² for this one", "ScSi ends, before relaxing and in one cell of its face, in Sc, Si at 0.6 Å, Si at 2.2 Å, Sc at 2.8 Å", "PrMg ends, before relaxing and in one cell of its face, in PrMg, PrMg at 2.8 Å", "the potential has no spin, and was given La in place of Pr"], "other_endings": [], "bonding": "shortest distance across 3.04 Å (Mg–Sc, the film's atom first); contacts within 1.17 times their covalent radii and 0.7 Å of both atoms' shortest: Mg–Sc 6.8 per nm² at 3.04–3.33 Å, Pr–Si 4.6 per nm² at 3.20 Å, Pr–Sc 9.1 per nm² at 3.46–3.47 Å", "structure": {"cell_A": [[0.0, 3.986, 0.0], [-10.989, 0.0, 0.0], [0.0, 0.0, 40.32]], "symbols": "Sc Si Si Sc Sc Si Si Sc Sc Si Si Sc Sc Si Si Sc Sc Si Si Sc Sc Si Si Sc Sc Si Si Sc Sc Si Si Sc Sc Si Si Sc Pr Mg Pr Mg Pr Mg Pr Mg Pr Mg Pr Mg Pr Mg Pr Mg Pr Mg Pr Mg", "substrate_atoms": 36, "positions_from_the_learned_potential_A": [[-6.42, 0.0, 7.04], [-4.58, 2.0, 7.49], [-6.42, 1.99, 9.08], [-4.58, 0.0, 9.68], [-6.41, 1.99, 11.84], [-4.58, 0.0, 12.41], [-6.41, 0.0, 14.01], [-4.58, 1.99, 14.59], [-6.41, 0.0, 16.77], [-4.59, 1.99, 17.33], [-6.41, 1.99, 19.04], [-4.56, 3.98, 19.4], [-2.75, 0.0, 7.04], [-0.92, 2.0, 7.49], [-2.75, 1.99, 9.08], [-0.92, 0.0, 9.68], [-2.75, 1.99, 11.84], [-0.92, 0.0, 12.41], [-2.75, 0.0, 14.01], [-0.92, 1.99, 14.59], [-2.74, 0.0, 16.74], [-0.92, 1.99, 17.36], [-2.75, 1.99, 18.92], [-0.91, 0.0, 19.53], [-10.08, 0.0, 7.04], [-8.25, 2.0, 7.49], [-10.08, 1.99, 9.08], [-8.25, 0.0, 9.68], [-10.07, 1.99, 11.84], [-8.24, 0.0, 12.41], [-10.07, 0.0, 14.01], [-8.24, 1.99, 14.59], [-10.08, 0.0, 16.74], [-8.23, 2.0, 17.33], [-10.06, 1.99, 18.92], [-8.25, 3.99, 19.4], [-9.12, 2.01, 33.28], [-6.37, 0.02, 33.25], [-6.37, 2.01, 30.56], [-9.11, 0.02, 30.59], [-9.12, 2.01, 27.77], [-6.37, 0.02, 27.77], [-6.41, 2.01, 25.0], [-9.19, 0.02, 24.86], [-9.33, 2.0, 21.99], [-6.4, 0.02, 22.11], [-3.62, 2.01, 33.28], [-0.87, 0.02, 33.25], [-0.87, 2.01, 30.56], [-3.62, 0.02, 30.59], [-3.62, 2.01, 27.77], [-0.88, 0.02, 27.77], [-0.92, 2.01, 25.16], [-3.64, 0.02, 24.85], [-3.49, 2.0, 21.99], [-0.91, 0.02, 22.58]], "relaxed_positions_A": [[-6.42, 0.0, 7.04], [-4.58, 2.0, 7.49], [-6.42, 1.99, 9.08], [-4.58, 0.0, 9.68], [-6.41, 1.99, 11.84], [-4.58, 0.0, 12.41], [-6.41, 0.0, 14.01], [-4.58, 1.99, 14.59], [-6.41, 0.0, 16.8], [-4.57, 1.99, 17.33], [-6.41, 1.99, 19.03], [-4.55, 3.99, 19.41], [-2.75, 0.0, 7.04], [-0.92, 2.0, 7.49], [-2.75, 1.99, 9.08], [-0.92, 0.0, 9.68], [-2.75, 1.99, 11.84], [-0.92, 0.0, 12.41], [-2.75, 0.0, 14.01], [-0.92, 1.99, 14.59], [-2.74, 0.0, 16.78], [-0.91, 1.99, 17.39], [-2.76, 1.99, 18.97], [-0.91, 0.0, 19.5], [-10.08, 0.0, 7.04], [-8.25, 2.0, 7.49], [-10.08, 1.99, 9.08], [-8.25, 0.0, 9.68], [-10.07, 1.99, 11.84], [-8.24, 0.0, 12.41], [-10.07, 0.0, 14.01], [-8.24, 1.99, 14.59], [-10.08, 0.0, 16.78], [-8.25, 1.99, 17.33], [-10.06, 1.99, 18.97], [-8.26, 3.99, 19.41], [-9.15, 2.0, 33.29], [-6.4, 0.01, 33.25], [-6.4, 2.01, 30.56], [-9.15, 0.01, 30.59], [-9.15, 2.01, 27.78], [-6.41, 0.01, 27.78], [-6.41, 2.01, 25.07], [-9.18, 0.01, 24.93], [-9.25, 2.0, 22.06], [-6.41, 0.01, 22.17], [-3.66, 2.0, 33.29], [-0.91, 0.01, 33.25], [-0.91, 2.01, 30.56], [-3.65, 0.01, 30.59], [-3.66, 2.01, 27.78], [-0.91, 0.01, 27.78], [-0.91, 2.01, 25.15], [-3.63, 0.01, 24.93], [-3.57, 2.0, 22.06], [-0.91, 0.01, 22.54]], "largest_force_eV_per_A": 0.014}, "run_times": ["structure search with the learned potential PET-MAD and D3 (56 atoms): 101 s on 16 vCPUs (AMD EPYC).", "r²SCAN+rVV10 relaxation of a slab in our DFT code, 3 runs (20 to 56 atoms): 42 to 112 s each on 16 vCPUs (Intel Xeon).", "r²SCAN+rVV10 single point of a slab in our DFT code, 3 runs (20 to 56 atoms): 18 to 241 s each on 16 vCPUs (AMD EPYC, Intel Xeon)."]}